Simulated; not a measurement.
{"step": "Si2Cl6* → SiCl2SiCl3* + Cl*", "face": "Mo₃Si(110)", "about": "Part of a network of reactions for the thermal atomic layer deposition of Mo3Si on itself. The slab was cut from the crystal at rev-vdW-DF2's lattice (a = 4.891 Å), and is 6.7 Å thick, with its lowest 44% of atoms held and Si outermost. In rev-vdW-DF2 it had the lowest surface energy of 15 endings of 5 low-index faces that aren't polar, each in its smallest cell, at chemical potentials midway between those of the film's equilibria with its two neighbouring solids. In rev-vdW-DF2's tests of this slab with Cl, CO and an adatom, a finer k-mesh than the energies' moved an energy of adsorption by up to 0.008 eV (0.5%), a wider cell (where the site was the same) by 0.005 eV (0.3%), and more held layers by 0.05 eV (3.1%), where the percentages are of those energies' mean size.", "method": "Plane-wave PAW DFT in our DFT code. rev-vdW-DF2 made the structures and vibrations, from starts that learned potentials proposed, and r²SCAN+rVV10, optB88-vdW and RPBE are single points on those structures. optB88-vdW is close kin to rev-vdW-DF2, so their agreement shows little, and RPBE has no dispersion, so it binds large fragments too weakly. A star marks what is adsorbed. Each fragment is alone in its cell on a clean face, where a film that grows is crowded and rough. Energies are electronic, with no zero-point energy unless they say so. The slab is Mo48Si24, with its lowest 32 atoms held, in a cell of 1.35 nm² by 25 Å, with a dipole correction. Its k-mesh is 2×2 shifted for structures and 3×3 shifted for energies, which are extrapolated from a Gaussian smearing of 0.2 eV. Each energy had a search for lower electronic states. rev-vdW-DF2's also tested for a magnet, and the other methods have spin only where it found one. Wavenumbers are with the slab held still, so by the reduced mass the stretch of a bond to one of its atoms is too low, by up to about half where that atom is much the lighter. Reactants and products are each at their lowest found, and apart, from runs that aren't among those timed here. For a metal complex that any cycle doses, a whole silane, H2, O2, O3 and N2O, that is only among the forms in which it lands from the gas. Free molecules and solids were relaxed in rev-vdW-DF2 too, in cells and meshes of their own, and each method has one cutoff for them and the slab. Atoms count as bonded within 1.22 times the sum of their covalent radii plus 0.1 Å, and hollows of different stacking aren't told apart.", "search": "The learned potential PET-MAD began 18 scans and 40 guesses with the bonds half made, and refined the lowest. Another learned potential climbed from 32 copies of the lowest tops. DFT tried 3 of the lowest paths, and a lower one may exist. Moves between sites and conformers are taken to be faster than the step. One calculator jumped between all these structures, which is the likely cause of any warning on its trajectory's energy.", "known_errors": ["Against 15 barriers of small molecules on Ru, Rh, Ir and NiAl, derived from measurements (three are those of functionals that match molecular beams, one of them RPBE), the mean absolute error was 0.41 eV (46% of the mean size) in rev-vdW-DF2, 0.50 (55%) in r²SCAN+rVV10, 0.35 (39%) in optB88-vdW and 0.16 (18%) in RPBE. On average rev-vdW-DF2 put the 7 from the gas 0.56 eV (77%) too low, the 5 splittings on the surface 0.29 eV (31%) too low and the 3 recombinations 0.28 eV (22%) too high. In rev-vdW-DF2, 29 differences between them of over 0.2 eV (0.87 on average) were 58% off, and 86% had the right sign. So rev-vdW-DF2 missed our pass mark (0.2 eV and 25%, with differences under 50% off and 85% right in sign). RPBE met it. Trends between faces are barely tested. No measured case had a halogen, a precursor or a large ligand, or was on Mo or a silicide.", "A random 162 steps were searched again on PET-MAD alone, about three times as hard and from another seed. In rev-vdW-DF2 its top was over 0.1 eV lower (about 14% of a typical barrier) in 24, and that much higher in 11. Only 10 of the lower ones were converged saddles that lead to the products, and those were at most 0.5 eV lower.", "As a test of the program alone, VASP made r²SCAN+rVV10 single points on the same structures for 1099 steps of smaller fragments without spin. Its barriers differed from our DFT code's by a mean 0.004 eV (0.6% of their mean size), and by at most 0.03."], "outcome": "The top is a saddle that was converged on DFT's forces, with a negative curvature along its mode. DFT relaxations from its two sides gave the structures before and after it. Those could stop at 0.05 eV/Å, so either may be a shelf and no true minimum. It's the highest point of a path of several stages, not all of which DFT followed. The reactants are still whole on both sides of this saddle, so it only changes how they're bound. A further search went on from there towards the products, and its top lies 0.88 eV lower in rev-vdW-DF2, though that is no converged saddle.", "top_above_the_reactants_eV": {"rev-vdW-DF2": 0.02, "r²SCAN+rVV10": 0.07, "optB88-vdW": 0.05, "RPBE": 0.13, "range": "0.11 eV, of values near zero (0.05 eV without RPBE)"}, "top_above_the_free_molecule_eV": {"rev-vdW-DF2": -0.63, "r²SCAN+rVV10": -0.64, "optB88-vdW": -0.69, "RPBE": 1.06, "range": "1.75 eV, 232% of their mean size (0.06 eV without RPBE)", "signs": "differ, but only by RPBE's"}, "reaction_energy_eV": {"rev-vdW-DF2": -1.39, "r²SCAN+rVV10": -1.23, "optB88-vdW": -1.33, "RPBE": -1.27, "range": "0.16 eV, 12% of their mean size (0.16 eV without RPBE)", "signs": "agree"}, "rates": {"about": "By transition-state theory, at kT/h over the highest in free energy of the top and the two sides, with no tunnelling, diffusion or count of equivalent paths. Where two fragments meet, a constant is per site, and is to be multiplied by both coverages. The adsorbate's atoms vibrate harmonically on a rigid slab, with imaginary modes and those under 50 cm⁻¹ raised to that, which understates the entropy of what is loosely bound.", "°C": [200, 300, 400], "forward": {"rev-vdW-DF2_zero_point_change_to_the_top_eV": -0.01, "rev-vdW-DF2_prefactor_over_the_top_at_300_°C_per_s": "1.2e+12", "log10_rate_constant_per_s": {"rev-vdW-DF2": [11.9, 12.0, 12.0], "r²SCAN+rVV10": [11.5, 11.6, 11.7], "optB88-vdW": [11.6, 11.7, 11.8], "RPBE": [10.8, 11.1, 11.2], "range": [1.1, 0.9, 0.8], "range_without_RPBE": [0.4, 0.4, 0.3]}}, "backward": {"rev-vdW-DF2_zero_point_change_to_the_top_eV": 0.01, "rev-vdW-DF2_prefactor_over_the_top_at_300_°C_per_s": "2.8e+12", "log10_rate_constant_per_s": {"rev-vdW-DF2": [-2.7, -0.1, 1.8], "r²SCAN+rVV10": [-1.5, 0.9, 2.6], "optB88-vdW": [-2.4, 0.2, 2.0], "RPBE": [-2.5, 0.1, 1.9], "range": [1.2, 1.0, 0.8], "range_without_RPBE": [1.2, 1.0, 0.8]}}, "from_the_gas": {"about": "Of an ideal gas that is trapped at every collision, and then either leaves or takes this step, on 15 sites a nm².", "collisions_per_site_and_s_at_10_Pa": [4900.0, 4500.0, 4100.0], "log10_chance_per_collision": {"rev-vdW-DF2": [0.0, -0.3, -0.7], "r²SCAN+rVV10": [0.0, -0.3, -0.7], "optB88-vdW": [0.0, -0.1, -0.4], "RPBE": [-17.0, -14.8, -13.3], "range": [17.0, 14.7, 12.9], "range_without_RPBE": [0.0, 0.2, 0.3]}}}, "in_rev-vdW-DF2": {"apart": {"Si2Cl6*": "Cl to 1 Mo (×3)", "Cl*": "Cl to 1 Mo and 1 Si", "SiCl2SiCl3*": "Si to 1 Mo and 1 Si; Cl to 1 Mo (×2)"}, "along_the_path": {"before": {"eV_against_the_top_on_the_structures_mesh": -0.02, "parting_Si2–Cl4_Å": 2.09, "bonded": "Cl to 1 Mo (×3)"}, "top": {"eV_against_the_top_on_the_structures_mesh": 0.0, "parting_Si2–Cl4_Å": 2.13, "bonded": "Cl to 1 Mo (×3)"}, "after": {"eV_against_the_top_on_the_structures_mesh": -0.08, "parting_Si2–Cl4_Å": 2.35, "bonded": "Si to 1 Si; Cl to 1 Mo (×3)"}}, "at_the_top": {"bonds_to_the_slab_Å": {"Cl3–Mo(s)": [2.73], "Cl4–Mo(s)": [2.65], "Cl6–Mo(s)": [2.85]}, "own_bonds_Å": {"Cl1–Si2": 2.09, "Si2–Cl3": 2.11, "Si2–Cl4": 2.13, "Si2–Si5": 2.34, "Si5–Cl6": 2.09, "Si5–Cl7": 2.05, "Si5–Cl8": 2.05}, "bader_charge_e": -0.31, "bader_charges_e": {"Cl1": -0.71, "Si2": 1.91, "Cl3": -0.72, "Cl4": -0.71, "Si5": 2.09, "Cl6": -0.73, "Cl7": -0.73, "Cl8": -0.7}, "work_function_eV": {"clean": 4.7, "with_it": 4.62}, "d_band_centre_of_the_bonded_atoms_when_clean_eV": -0.28, "largest_move_of_a_slab_atom_Å": 0.11, "wavenumbers_cm-1": "36i 26 45 51 53 63 86 88 96 107 124 142 164 179 185 213 221 288 393 461 480 505 546 561", "structure_Å": "Cl1 0.00 0.00 4.80; Si2 0.79 0.03 2.86; Cl3 0.22 -1.91 2.23; Cl4 -0.40 1.63 2.11; Si5 3.07 0.24 3.31; Cl6 4.09 -1.26 2.25; Cl7 3.71 2.11 2.78; Cl8 3.60 -0.10 5.26; Mo(s) 0.39 -1.74 -0.49; Mo(s) -0.46 1.32 -0.52; Mo(s) 3.57 -1.54 -0.53"}}, "notes": ["Si2Cl6* is taken as it lands from the gas, with no full bond from its Si to the slab. A form with one may be much lower, and may be the one in which it lands on another face.", "In RPBE the reactant lies above the free molecule at this structure, so that method's rates here mean little."], "run_times": ["a search for a fragment's poses with the learned potential PET-MAD (80 atoms): 651 s on 16 vCPUs (AMD EPYC).", "a search for a step's saddles with the learned potential PET-MAD, 2 runs (80 atoms): 736 to 969 s each on 16 vCPUs (AMD EPYC).", "rev-vdW-DF2 search for a saddle and its ends in our DFT code, with the learned potential PET-MAD choosing the steps, 3 runs (80 atoms): 135 to 909 s each on 16 vCPUs (AMD EPYC).", "rev-vdW-DF2 relaxation of a slab in our DFT code (72 atoms): 31 s on 16 vCPUs (AMD EPYC).", "rev-vdW-DF2 single point on a slab in our DFT code, with a search for lower electronic states, 3 runs (72 to 80 atoms): 15 to 459 s each on 16 vCPUs (AMD EPYC).", "r²SCAN+rVV10 single point on a slab in our DFT code, with a search for lower electronic states, 2 runs (72 to 80 atoms): 108 to 216 s each on 16 vCPUs (AMD EPYC).", "optB88-vdW single point on a slab in our DFT code, with a search for lower electronic states, 2 runs (72 to 80 atoms): 43 to 73 s each on 16 vCPUs (AMD EPYC).", "RPBE single point on a slab in our DFT code, with a search for lower electronic states, 2 runs (72 to 80 atoms): 35 to 68 s each on 16 vCPUs (AMD EPYC).", "searches for saddles and their ends with a learned potential, and not DFT (80 atoms): 29 s on one shared H100.", "rev-vdW-DF2 force constants of an adsorbate by finite differences in our DFT code, 2 runs (80 atoms): 596 to 606 s each on 16 vCPUs (AMD EPYC)."]}